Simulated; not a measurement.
{"stack_from_the_bottom_up": "Ir(111) | about 12 F atoms per nm² | Ir(111)", "subject": "The electrical resistance and the adhesion of a join that holds foreign atoms, such as an etch, a precursor or the air leaves, as at the floor of a via in a chip's wiring.", "series": ["Conductors on both sides of about 12 F atoms per nm² (what changes is the conductor)", "F between two crystals of Ir(111) (what changes is its amount)", "About 12 foreign atoms per nm² between two crystals of Ir(111) (what changes is their element)"], "method": {"structure": "Plane-wave PAW r²SCAN in our DFT code, at 0 K, with a smooth cutoff centred on 570 eV and no spin–orbit coupling. The slab has 98 atoms and 58 Å², with vacuum beyond it and a dipole correction. Its crystals share one plane lattice, at which each bulk was relaxed along the normal. Each lead's outer planes keep that bulk's spacing, and the upper ones move as one block. The rest was relaxed with 12 k-points in the plane and 0.2 eV of Gaussian smearing, without spin.", "search": "The learned potentials PET-MAD-XS and PET-MAD proposed forms, in 990 relaxations and short anneals. Those varied each crystal's translation and twin, the foreign atoms' places, and the number of each lead's atoms at its face (by whole formula units), which come from or go to its bulk. 4 of 4 independent searches ended within 0.01 J/m² of PET-MAD's lowest. r²SCAN relaxed 12 forms, and the lowest that kept both leads' crystals whole is given. The faces, their orientation and the repeat were chosen, and the foreign atoms were kept at the join and from forming a gas's molecules, so their loss wasn't tried.", "resistance": "Landauer transmission at zero bias between two semi-infinite perfect crystals, from plane-wave PAW DFT in our DFT code, in r²SCAN, PBEsol, LAK (the meta-GGA of Lebeda, Aschebrock and Kümmel) and PBEsol+SOC (with spin–orbit coupling), all on one structure. The junction's potential comes from a slab of 188 atoms, with about 15 Å or more of each crystal, k-points that span 38 Å or more, a Gaussian smearing of 0.1 eV and no search for lower electronic states. Each crystal's potential comes from a bulk run of its own. The plane waves fade out smoothly around 570 eV in r²SCAN, 510 eV in PBEsol, 570 eV in LAK and 510 eV in PBEsol+SOC. The conductance per area, G, is averaged over the electrons' energies at 300 K, with the atoms at rest, and is summed over 100 inequivalent k-points in r²SCAN, on a fixed mesh of 14×14. With G₁ and G₂ the perfect crystals' ballistic conductances, the specific resistance is 1/G − (1/G₁ + 1/G₂)/2, a formula that takes the arriving electrons' directions to be randomised. 1 fΩ m² is 10⁻¹⁵ Ω m².", "adhesion": "The work of separation is the least that was found for a cut at the join, with the foreign atoms free to take any place on either face, so a fast crack may need more. The leads' atoms only relax after each such move, though that can rebuild a face. None comes from or goes to the bulk on parting, so the faces keep any vacancies of the join. The potentials relaxed 707 partings, and r²SCAN their best 6. Those came from two independent searches, whose works differed by 0.01 J/m² (0.7%). They tried other places for the foreign atoms only in cuts that ran among them or within about a plane of the nearest, though then from any depth, and only relaxed the other cuts. Each half keeps the stack's plane lattice, and was shaken and relaxed by r²SCAN, with no other search for reconstructions. The energies are single points with 28 k-points and 0.15 eV of smearing, extrapolated to none, each with a search for lower electronic states, which tries other magnetic orders in r²SCAN only. PBEsol and RPBE use r²SCAN's structures, scaled evenly to their own mean volume of the two leads."}, "checks_and_errors": {"resistance": "This method missed its lab check. On sharp joins of 27 pairs of elemental metals, the main method differed from the resistances measured in cold, mostly sputtered multilayers by a factor of 1.8 on average, with 16 too high, and several off by over threefold. A magnet counted by a quarter of the sum of its two spins' resistances. Without the 4 pairs that mix most in those samples the mean factor was 1.6. Where two pairs' measurements differ by over 75%, it ordered them rightly 83% of the time. Through a layer of h-BN it was many orders of magnitude under the one measurement, whose transferred sheet may not have been in clean contact. We found no usable measurement for a conducting liner, a residue or a compound's join. As a second code, SIESTA with TBtrans repeated 88 of our smaller junctions in PBEsol, on the same structures and by the same formula. Of those, 53 had a liner or residue, and 81 were drawn at random. It gave no result on 2 more. It hadn't finished 2 more. Our DFT code's whole resistance differed from SIESTA's by a median 1.9%, and by at most 17%.", "adhesion": "Works of adhesion missed our lab check, on 12 similar pairs, nearly all with Cu. Clean cells at 0 K differed from the measurements, most of which were made hot, by 99% of their size on average (10 too high).", "our_tests_of_these_stacks": "In 12 stacks, longer leads with refined k-points moved the resistance by under 4%, but by 9% through graphene. In eight, denser k-points moved the work by under 1%. The structure is far less sure. Nearly tied forms have differed twofold in resistance. In ten such joins a repeat of 1.6 to 2 times the area, with nearly the same amount, changed the resistance by a median 11% and by up to 33%. It changed the work by a median 11% and by up to 43%, except that the weakest join's doubled. Those changes include any misses of the searches. In 12 drawn at random, a search of twice the effort from another seed ended over 0.01 J/m² lower twice and higher twice, by up to 0.09 J/m² (about 4% of a typical work). ", "limits": "A join with foreign atoms is in the lowest form that was found with the conductors' faces free to rearrange, and not as a process would leave it. Leads of one conductor are aligned or twinned, so their clean join has no ordinary grain boundary and little or no resistance, whereas two conductors' has its own. The repeat is too small for wide islands. Semilocal functionals can make an oxide or a halide conduct too well."}, "layers_in_r²SCAN": {"lower Ir": {"crystal": "fcc", "surface_cells": 9, "principal_strains_in_the_plane_percent": [0.0, 0.0], "strain_along_the_normal_percent": 0.0}, "F": {"atoms": {"F": 7}, "atoms_per_nm2": 12.1, "range_of_their_heights_A": 0.0}, "upper Ir": {"crystal": "fcc", "surface_cells": 9, "principal_strains_in_the_plane_percent": [0.0, 0.0], "strain_along_the_normal_percent": 0.0, "least_angle_between_its_closest_rows_and_those_of_the_crystal_below_deg": 0, "orientation": "the lower lead's, turned by 180° about the normal"}, "the_conductor's_atoms_at_the_join_beyond_two_perfect_faces": 1}, "resistance": {"by_method": {"r²SCAN": {"specific_resistance_fOhm_m2": 1.24, "conductance_per_fOhm_m2": 0.5673, "perfect_crystal's_ballistic_conductance_per_fOhm_m2": 1.9, "percent_of_channels_reflected": 70.1, "change_in_the_resistance_on_every_other_k_point_percent": 4.1}, "PBEsol": {"specific_resistance_fOhm_m2": 1.03, "conductance_per_fOhm_m2": 0.6405, "perfect_crystal's_ballistic_conductance_per_fOhm_m2": 1.9, "percent_of_channels_reflected": 66.2, "change_in_the_resistance_on_every_other_k_point_percent": 3.6}, "LAK": {"specific_resistance_fOhm_m2": 1.42, "conductance_per_fOhm_m2": 0.5121, "perfect_crystal's_ballistic_conductance_per_fOhm_m2": 1.86, "percent_of_channels_reflected": 72.5, "change_in_the_resistance_on_every_other_k_point_percent": 3.4}, "PBEsol+SOC": {"specific_resistance_fOhm_m2": 1.12, "conductance_per_fOhm_m2": 0.599, "perfect_crystal's_ballistic_conductance_per_fOhm_m2": 1.81, "percent_of_channels_reflected": 66.9, "change_in_the_resistance_on_every_other_k_point_percent": 1.0}}, "range_across_methods_as_percent_of_their_mean": 31.8, "what_it_adds_to_a_via_of_10_by_10_nm_in_r²SCAN_ohm": 12.4}, "adhesion": {"the weakest cut": {"work_of_separation_J_m2": {"r²SCAN": 1.54, "PBEsol": 1.34, "RPBE": 0.44}, "F_atoms_on_each_half": {"lower": 4, "upper": 3}, "outer_layers_of_each_relaxed_half_ending_at_its_face": {"lower": "9 Ir / 3 F + 1 Ir / 1 F", "upper": "9 Ir / 9 Ir / 3 F"}, "work_functions_of_the_parted_faces_in_r²SCAN_eV": {"lower half": 7.23, "upper half": 7.13}}}, "other_low_forms": [{"upper_lead's_orientation": "turned by 180° about the normal from the given form's", "r²SCAN_energy_over_the_given_form_J_m2": 0.002, "r²SCAN_specific_resistance_fOhm_m2": 1.26}, {"r²SCAN_energy_over_the_given_form_J_m2": 0.011, "the_conductor's_atoms_at_the_join_beyond_two_perfect_faces": 0, "r²SCAN_specific_resistance_fOhm_m2": 1.86}], "with_copper_for_comparison": {"Cu(111) | about 12 F atoms per nm² | Cu(111)": {"specific_resistance_fOhm_m2": {"r²SCAN": 7.28, "PBEsol": 5.75, "LAK": 8.0}, "work_of_separation_J_m2": {"r²SCAN": 0.87, "PBEsol": 0.69, "RPBE": 0.22}}}, "bonds_and_charges_in_r²SCAN": {"F": {"its_atoms": {"F": {"atoms": 7, "mean_bader_charge_e": -0.63}}, "their_neighbours": {"F-F": {"shortest_A": 2.4}, "F-Ir": {"shortest_A": 2.07, "within_2.38_A": {"for_each_atom": 2.0, "mean_A": 2.08}}}, "the_leads'_atoms_that_it_touches_beyond_that_range": {"Ir": {"atoms": 14, "mean_bader_charge_e": 0.25}}}, "the leads' deeper relaxed planes": {"lower Ir": {"Ir": {"atoms": 18, "mean_bader_charge_e": 0.02}}, "upper Ir": {"Ir": {"atoms": 18, "mean_bader_charge_e": 0.02}}}, "net_bader_charge_e_per_nm2": {"F": -7.6}}, "notes": ["From the bottom up, the repeat's layers of atoms around the F are 9 Ir / 7 F + 1 Ir / 9 Ir, with 2.0 and 2.0 Å between their mean heights. The plane there that the fewest bonds between the leads' atoms cross has 11% as many as in the lower crystal, counting a bond as fading from 2.8 to 3.13 Å."], "structure": {"about": "The relaxed slab. Its first 18 atoms and its next 18 are perfect crystal, which the lower and the upper lead continue.", "cell_A": [[8.1564, 0.0, 0.0], [-4.0782, 7.0637, 0.0], [0.0, 0.0, 36.0]], "atoms_A": [["Ir", 2.719, 3.139, 8.72], ["Ir", 1.359, 5.494, 8.72], ["Ir", 4.078, 0.785, 8.72], ["Ir", 5.438, 3.139, 8.72], ["Ir", 4.078, 5.494, 8.72], ["Ir", 6.797, 0.785, 8.72], ["Ir", 0.0, 3.139, 8.72], ["Ir", -1.359, 5.494, 8.72], ["Ir", 1.359, 0.785, 8.72], ["Ir", 1.359, 3.924, 6.5], ["Ir", 0.0, 6.279, 6.5], ["Ir", 2.719, 1.57, 6.5], ["Ir", 4.078, 3.924, 6.5], ["Ir", 2.719, 6.279, 6.5], ["Ir", 5.438, 1.57, 6.5], ["Ir", -1.359, 3.924, 6.5], ["Ir", -2.719, 6.279, 6.5], ["Ir", 0.0, 1.57, 6.5], ["Ir", 4.078, 0.785, 26.017], ["Ir", 1.359, 5.494, 26.017], ["Ir", 2.718, 3.139, 26.017], ["Ir", 1.359, 0.785, 26.017], ["Ir", -1.36, 5.494, 26.017], ["Ir", 0.0, 3.139, 26.017], ["Ir", 6.797, 0.785, 26.017], ["Ir", 4.078, 5.494, 26.017], ["Ir", 5.437, 3.139, 26.017], ["Ir", 2.718, 1.569, 28.236], ["Ir", 0.0, 6.279, 28.236], ["Ir", 1.359, 3.924, 28.236], ["Ir", 0.0, 1.569, 28.236], ["Ir", -2.719, 6.279, 28.236], ["Ir", -1.36, 3.924, 28.236], ["Ir", 5.437, 1.569, 28.236], ["Ir", 2.718, 6.279, 28.236], ["Ir", 4.078, 3.924, 28.236], ["Ir", 6.805, 0.814, 15.328], ["Ir", 5.424, 3.131, 15.3], ["Ir", 4.108, 5.486, 15.328], ["Ir", 1.354, 0.782, 15.302], ["Ir", -0.016, 3.112, 15.306], ["Ir", -1.391, 5.493, 15.306], ["Ir", 4.084, 0.777, 15.303], ["Ir", 2.715, 3.148, 15.303], ["Ir", 1.362, 5.495, 15.409], ["Ir", 5.425, 1.564, 13.147], ["Ir", 4.067, 3.916, 13.147], ["Ir", 2.692, 6.263, 13.154], ["Ir", -0.003, 1.562, 13.135], ["Ir", -1.365, 3.921, 13.156], ["Ir", -2.727, 6.28, 13.136], ["Ir", 2.715, 1.568, 13.165], ["Ir", 1.349, 3.919, 13.162], ["Ir", -0.009, 6.272, 13.162], ["Ir", 4.073, 2.351, 10.908], ["Ir", 2.719, 4.716, 10.933], ["Ir", 5.444, -0.004, 10.933], ["Ir", -1.362, 2.356, 10.923], ["Ir", -2.719, 4.706, 10.923], ["Ir", 0.004, 0.002, 10.921], ["Ir", 1.36, 2.358, 10.921], ["Ir", -0.002, 4.708, 10.928], ["Ir", 2.722, -0.002, 10.921], ["Ir", 4.108, 5.486, 19.409], ["Ir", 5.424, 3.131, 19.437], ["Ir", 6.805, 0.815, 19.409], ["Ir", 1.362, 5.495, 19.329], ["Ir", 2.715, 3.148, 19.434], ["Ir", 4.084, 0.777, 19.434], ["Ir", -1.391, 5.493, 19.431], ["Ir", -0.016, 3.112, 19.431], ["Ir", 1.354, 0.782, 19.436], ["Ir", 2.691, 6.263, 21.583], ["Ir", 4.067, 3.916, 21.59], ["Ir", 5.425, 1.564, 21.59], ["Ir", -0.009, 6.272, 21.575], ["Ir", 1.349, 3.919, 21.575], ["Ir", 2.715, 1.567, 21.572], ["Ir", -2.727, 6.28, 21.602], ["Ir", -1.366, 3.921, 21.582], ["Ir", -0.003, 1.562, 21.602], ["Ir", 5.444, -0.004, 23.804], ["Ir", 2.719, 4.716, 23.804], ["Ir", 4.073, 2.351, 23.829], ["Ir", 2.722, -0.002, 23.816], ["Ir", -0.002, 4.708, 23.809], ["Ir", 1.359, 2.358, 23.816], ["Ir", 0.004, 0.002, 23.816], ["Ir", -2.719, 4.706, 23.814], ["Ir", -1.363, 2.356, 23.814], ["F", -0.169, 2.831, 17.369], ["Ir", 2.932, 6.402, 17.369], ["F", 1.483, 0.855, 17.369], ["F", 4.072, 0.75, 17.369], ["F", 2.687, 3.151, 17.369], ["F", -1.71, 5.502, 17.369], ["F", 5.362, 3.096, 17.369], ["F", 0.657, 5.087, 17.368]]}, "run_times": ["r²SCAN relaxation of a bulk crystal, in our DFT code (1 atoms): 6 s on 8 vCPUs (AMD EPYC).", "r²SCAN relaxation of the bulk crystals on their common plane lattice, in our DFT code (1 atoms): 10 s on 8 vCPUs (AMD EPYC).", "search for the stack's forms with the learned potentials PET-MAD-XS and PET-MAD, 4 runs (98 atoms): 685 to 1,905 s each on 16 vCPUs (AMD EPYC, Intel Xeon).", "r²SCAN relaxation of the stack, in our DFT code, 12 runs (97 to 101 atoms): 386 to 596 s each on 16 vCPUs (AMD EPYC).", "r²SCAN single point of a strained bulk crystal, in our DFT code (1 atoms): 11 s on 8 vCPUs (AMD EPYC).", "r²SCAN single point, in our DFT code, 5 runs (48 to 98 atoms): 34 to 68 s each on one H200.", "search for the weakest cut with the learned potentials PET-MAD-XS and PET-MAD, 2 runs (98 atoms): 149 to 212 s each on 16 vCPUs (AMD EPYC, Intel Xeon).", "r²SCAN relaxation of one of the parted halves, in our DFT code, 11 runs (47 to 51 atoms): 10 to 14 s each on one H200.", "r²SCAN relaxation of one of the parted halves, in our DFT code (48 atoms): 10 s on one H100.", "PBEsol relaxation of a bulk crystal, in our DFT code (1 atoms): 5 s on 8 vCPUs (AMD EPYC).", "PBEsol single point, in our DFT code, 3 runs (48 to 98 atoms): 19 to 35 s each on one H200.", "RPBE relaxation of a bulk crystal, in our DFT code (1 atoms): 5 s on 8 vCPUs (AMD EPYC).", "RPBE single point, in our DFT code, 3 runs (48 to 98 atoms): 20 to 33 s each on one H200.", "r²SCAN transmission in our DFT code, 3 runs (187 to 188 atoms): 99 to 111 s each on one H200.", "PBEsol transmission in our DFT code (188 atoms): 86 s on one H200.", "LAK transmission in our DFT code (188 atoms): 111 s on one H200.", "PBEsol+SOC transmission in our DFT code (188 atoms): 451 s on one H200."]}